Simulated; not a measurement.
{"formula": "Mg4AgZn3", "space_group": "R-3m", "property": "optical response and colour of a metal", "method": {"name": "r²SCAN", "program": "dft", "known_error": "In our tests on 21 metals, its reflectance near 633 nm missed the measured one by 4 percentage points in the median, but by 19 to 28 in copper, TiN and AuAl₂, and in an earlier test by 38 in VN."}, "notes": ["The spectrum is that of independent particles, without local fields or spin–orbit coupling. The free electrons' damping isn't calculated, but taken as 0.1 eV. The transitions between bands are smeared by 0.1 eV, and their lifetimes, which would smooth peaks and dips, are left out.", "A reflectance is a flat surface's at normal incidence, and the colour is that of its mirror reflection in daylight. They and ε are means over polarisations. The film is free-standing and has that mean ε, and the sunlight is AM1.5G. The sphere is far smaller than the wavelength, and a value for a range is a mean over photon energy. The dip is the lowest clear local minimum from 390 to 750 nm, and its place is only rough.", "The lowest plasmon is taken as the first energy at which ε₁ rises through zero with an ε₂ under 2, or under 5 if that zero is sharp. The strongest peak of energy loss can lie far higher. Over 8 eV ε₁ often grazes zero, so the plasmon can be many eV wide, and another zero could have counted. Its energy hasn't been tested against measurement."], "values": {"unscreened_plasma_energy_of_free_electrons_eV": 8.11, "least_unscreened_plasma_energy_over_polarisations_eV": 7.87, "polarisation_of_plasmon_and_onset": "none, as they are those of the mean ε", "lowest_plasmon_eV": 11.18, "interband_onset_eV": null, "reflectance_percent": {"450 nm": 81, "550 nm": 86, "633 nm": 89, "650 nm": 89}, "permittivity_at_633_nm": {"ε1": -32, "ε2": 12}, "dip_in_reflectance": {"wavelength_nm": 480, "reflectance_percent": 79}, "interband_ε2": {"0.5 eV": 45, "0.75 eV": 35, "1 eV": 47, "1.25 eV": 74, "1.5 eV": 33, "2 eV": 10, "3 eV": 5.2, "5 eV": 1.5}, "plasmonic_quality_−ε1/ε2_at_633_nm": 2.7, "colour_CIELAB": {"L*": 94, "a*": 2, "b*": 3, "C*": 4}, "sunlight_absorbed_by_an_opaque_piece_percent": 15, "daylight_through_a_10_nm_film_percent": 23, "width_of_hyperbolic_range_eV": 0.0, "absorption_of_a_small_sphere_in_water_um2_per_um3": {"400 to 700 nm": 7.5, "700 to 1350 nm": 1.4}, "mean_interband_ε2_from_800_to_2500_nm": 48}, "structure": {"cell": {"a": 4.631, "c": 22.612}, "sites": [["Mg", "6c", 0, 0, 0.1254], ["Mg", "6c", 0, 0, 0.3754], ["Ag", "3a", 0, 0, 0], ["Zn", "3b", 0, 0, 0.5], ["Zn", "6c", 0, 0, 0.25]], "relaxed_in": "r²SCAN", "starting_structure": "a calculated one from the Alexandria database"}, "ground_state": {"method": "r²SCAN", "program": "dft", "energy_above_hull_meV_per_atom": 52, "magnetic_order": "none"}, "notes_on_the_results": {"notes": ["The free electrons' plasma energy is 8.11 eV (8.2 across c and 7.9 along c). With the transitions between bands, the lowest plasmon lies at 11.18 eV, where the mean ε₁ rises through zero and ε₂, with the free electrons' part, is 0.62.", "Up to 8 eV, the mean ε₂ of the transitions between bands has a local peak of 80 at 1.2 eV. It is already over 1 at 0.3 eV, the lowest energy that is looked at, so no onset is given. A clear window, in which it stays under 1 just above the plasmon, is looked for only where the plasmon lies under 5 eV.", "The absorption of a small sphere of it in water has no strong, clear peak between 0.5 and 5 eV, but rises to 206 μm² per μm³ by 5 eV. The sphere's plasmon needs ε₁ near −3.5 and a small ε₂."]}, "run_times": {"this_property": ["r²SCAN single point with independent-particle optics (8 atoms, 500 k-points, 91 bands, k·p interpolation between the k-points): 72 s on 4 vCPUs (AMD EPYC)."]}}